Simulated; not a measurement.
{"formula": "BaAg2F5", "space_group": "C2/m", "property": "magnetic ground state among collinear orders", "method": {"name": "r²SCAN+rVV10", "program": "dft", "known_error": "On oxides and halides that come out as metals without a U in our tests, it told rightly whether a magnet has a net moment or is an antiferromagnet in 25 of 44, and gave moments to 32 of 38 that have no magnetic order. Its competing phases and elements may have used any of our builds. Put on one zero, their energies agreed within 0.13 meV per atom in nine of ten, but about one magnetic run in fifty ended in another state."}, "notes": ["The moments are spins alone, and a site's is that within a sphere whose radius is about 0.4 of its atom's shortest bond.", "A label such as F2 counts that element's sites, in the structure's order.", "Without a U, r²SCAN+rVV10 can turn an insulating oxide or halide with moments into a metal.", "r²SCAN+rVV10 can give a metal moments that are too large, or that the real one lacks, and can choose the wrong order."], "caution": "Some of these results are doubtful; see the notes after them.", "values": {"magnetic_order": "antiferromagnetic", "kind_of_order_is_decided_in_this_method": true, "net_moment_μB_per_formula_unit": 0.0, "site_moments_μB": {"Ag": [0.2, -0.2], "F2": [0.07, -0.07]}, "list_of_orders": [{"order": "the ground state's order (spins opposed in half of the Ag–Ag pairs at 3.43 Å, half at 4.22 Å and none at 4.89 Å)", "energy_meV_per_magnetic_atom": -13.6}, {"order": "spins opposed in half of the Ag–Ag pairs at 3.43 Å, half at 4.22 Å and all at 4.89 Å", "energy_meV_per_magnetic_atom": -13.6}, {"order": "no moments", "energy_meV_per_magnetic_atom": -3.7}, {"order": "spins opposed in all of the Ag–Ag pairs at 3.43 Å, none at 4.22 Å and none at 4.89 Å", "energy_meV_per_magnetic_atom": -0.1}, {"order": "parallel spins (0.1 μB on Ag)", "energy_meV_per_magnetic_atom": 0}]}, "structure": {"cell": {"a": 13.5, "b": 4.247, "c": 4.243, "beta": 103.3}, "sites": [["Ag", "4i", 0.3154, 0, 0.3595], ["Ba", "2a", 0, 0, 0], ["F", "2d", 0, 0.5, 0.5], ["F", "4i", 0.1455, 0, 0.6012], ["F", "4i", 0.3561, 0, 0.8929]], "relaxed_in": "r²SCAN+rVV10", "starting_structure": "a calculated one from the Alexandria database"}, "ground_state": {"method": "r²SCAN+rVV10", "program": "dft", "energy_above_hull_meV_per_atom": 40}, "notes_on_the_results": {"notes": ["By their coarse meshes of k-points, the list's energies can be several meV off.", "The crystal's relaxation began in space group I4/mmm with 8 atoms in the primitive cell, and didn't keep that symmetry.", "Spins are parallel out to 3.16 Å, and opposed in all of the Ag–Ag pairs at 3.80 Å and in half at 4.24 Å. The spins form (001) layers 1.2 to 3.0 Å apart, two up and two down. In the usual tetragonal axes of the undistorted crystal, they are (101) layers. The pairs that F bridges at over 140° are Ag–F–Ag at 4.24 Å (152 to 153°), half opposed; and Ag–F–Ag at 4.85 Å (180°), all parallel.", "This is the lowest state found from 15 collinear starts. The list's distances and energies, per Ag, are from rougher runs with fewer k-points, on the structure relaxed from parallel spins. With the two compared states relaxed and with the full k-points, this state lies 15.2 meV per Ag below parallel spins. The list leaves out further states, from +0.3 up."]}}